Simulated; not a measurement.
{"formula": "ZrTi4Fe5", "space_group": "P4/mmm", "property": "plasma frequency and Fermi velocity", "method": {"name": "r²SCAN", "program": "The DFT code and BoltzTraP2 26.3.1", "known_error": "In our tests on 28 metals, its plasma frequencies missed the measured ones by 13% in the median and were mostly too high, most of all in the magnets Fe and FeSn, at 1.7 and 2.6 times the measured."}, "notes": ["BoltzTraP2 interpolated the bands from 366 irreducible k-points. The sums over the Fermi surface are at 300 K, without spin–orbit coupling. The plasma frequency is Drude's, unscreened. All electrons are taken to have one mean free path λ, which isn't calculated. Correlations that make electrons heavier are left out.", "These are the figures of the magnetic order that is given, and can change much with that order.", "The remaining notes are on the crystal's structure and ground state.", "r²SCAN puts the magnetic metals Cr, Fe and Co too low in energy beside many of their compounds, so one that has been made can seem unstable, most of all where that element is among its competing phases.", "r²SCAN can give a metal moments that are too large, or that the real one lacks, and can choose the wrong order."], "structure": {"cell": {"a": 3.042, "c": 15.31}, "sites": [["Zr", "1a", 0, 0, 0], ["Ti", "2g", 0, 0, 0.2075], ["Ti", "2g", 0, 0, 0.4029], ["Fe", "1d", 0.5, 0.5, 0.5], ["Fe", "2h", 0.5, 0.5, 0.1136], ["Fe", "2h", 0.5, 0.5, 0.3065]], "relaxed_in": "r²SCAN", "starting_structure": "a calculated one from the Alexandria database"}, "values": {"plasma_frequency_eV": 4.92, "rms_fermi_velocity_1e5_m_per_s": 4.5, "resistivity_times_mean_free_path_1e-16_ohm_m2": 10.1, "lowest_plasma_frequency_eV": 3.9, "highest_plasma_frequency_eV": 5.35, "resistivity_times_mean_free_path_along_best_axis_1e-16_ohm_m2": 8.56, "resistivity_times_mean_free_path_along_worst_axis_1e-16_ohm_m2": 16.0, "spin_polarisation_of_current_percent": 38}, "ground_state": {"method": "r²SCAN", "program": "dft", "energy_above_hull_meV_per_atom": 59, "magnetic_order": "ferrimagnetic"}, "notes_on_the_results": {"notes": ["The plasma frequency is 5.35 eV in the ab plane and 3.90 along c, with a root mean square of 4.92.", "The resistivity times λ is 8.56 × 10⁻¹⁶ Ω m² in the ab plane and 16.0 along c, with a harmonic mean of 10.1.", "The mean plasma frequency is 4.09 eV for the majority spin and 2.73 eV for the minority spin, which add in squares. In these sums the two spins have 0.27 and 0.37 states per eV and atom, with root-mean-square velocities of 5.75 and 3.29 × 10⁵ m/s. With one relaxation time, the current's spin polarisation is 38%, in favour of the majority spin."]}, "run_times": {"this_property": ["r²SCAN single point with band energies, 5 runs (10 atoms, 676 k-points, spin-polarised): from 17 s (bands at 63 k-points) to 34 s (bands at 320 k-points) on 16 vCPUs (AMD EPYC), summing to 2.2 min.", "BoltzTraP2, band interpolation and Boltzmann transport, 3 runs (10 atoms, 25 bands): from 14 s (366 irreducible k-points) to 15 s (144 irreducible k-points) on 4 vCPUs (AMD EPYC), summing to 44 s.", "Together these used 38 vCPU-minutes."]}}